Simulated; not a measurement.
{"formula": "Zn2Ti3O8", "space_group": "C2/m", "property": "lattice thermal conductivity", "of": {"temperature_K": 300}, "method": {"name": "harmonic phonons by finite displacements in r²SCAN", "program": "Our DFT code for the forces and phonopy 4.13 for the interpolation, with our own scripts for the force constants and sums", "known_error": "In our tests of r²SCAN, 11 of 136 crystals with a measured structure had an imaginary mode, and in 7 crystals whose lowest mode was at 20i to 73i cm⁻¹, VASP's lay within 9 cm⁻¹ of it."}, "notes": ["Wavevectors q are in the reciprocal axes of the conventional cell.", "The remaining notes are on the crystal's structure and ground state.", "The gap in r²SCAN is typically 20 to 30% too narrow, by our tests."], "caution": "Some of these results are doubtful; see the notes after them.", "values": {"conductivity_W_per_m_K": null}, "structure": {"cell": {"a": 11.448, "b": 5.997, "c": 5.074, "beta": 124.07}, "sites": [["Zn", "4i", 0.3157, 0, 0.7854], ["Ti", "2a", 0, 0, 0], ["Ti", "4h", 0, 0.2661, 0.5], ["O", "4i", 0.1112, 0, 0.4728], ["O", "4i", 0.3898, 0, 0.5052], ["O", "8j", 0.1062, 0.2319, 0.9551]], "relaxed_in": "r²SCAN", "starting_structure": "a calculated one from the Materials Project"}, "ground_state": {"method": "r²SCAN", "program": "our DFT code", "energy_above_hull_meV_per_atom": 47, "magnetic_order": "none"}, "notes_on_the_results": {"notes": ["No conductivity was calculated, since the Boltzmann equation needs every phonon to be real.", "There are imaginary modes at 1 of the 6 wavevectors that were calculated. The lowest calculated mode is 34i cm⁻¹ at q = (1/2, 1/2, 0). It has 98% of its kinetic energy on Ti. Ti moves furthest. So the crystal would distort at 0 K, unless zero-point motion prevents it. Heat can make such a structure stable, which harmonic phonons can't show.", "The remaining notes are on the crystal's structure and ground state.", "The crystal's relaxation moved far from the starting structure.", "The crystal lies 47 meV per atom above another structure of this formula, one from the Materials Project in space group P4_332."]}, "run_times": {"this_property": ["Our DFT code, r²SCAN single point, 27 runs (13 atoms, 144 k-points): 17 to 37 s each on 4 vCPUs (AMD EPYC), summing to 12 min.", "Our DFT code, r²SCAN single point, 79 runs (26 atoms, 72 k-points): 12 to 29 s each on 16 vCPUs, summing to 23 min.", "Our DFT code, r²SCAN DFPT permittivity and Born charges with their ground state (13 atoms, 120 k-points, further k-points of its own for the field's response): 14 s on 16 vCPUs (Intel Xeon).", "phonopy, phonon spectrum and thermal properties from given force constants (13 atoms): 11 s on 4 vCPUs (Intel Xeon).", "phonopy, phonon density of states from given force constants (13 atoms): 5 s on 4 vCPUs (Intel Xeon).", "Together these used 7.1 vCPU-hours."]}}